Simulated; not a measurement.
{"formula": "SrMn2(P2O7)2", "space_group": "P-1", "property": "a calculation that gave no result", "of": {"calculation": "a slab", "settings": {"faces": 3, "most_electrons": 3000, "hybrid_electrons": 1650, "states": true, "thickness": 12, "hybrid": true}, "face": "(0 1 -1)"}, "method": {"name": "a slab, for the crystal as relaxed in r²SCAN+U (U = 1.7 eV on Mn)", "program": "dft"}, "notes": ["The remaining notes are on the crystal's structure and ground state.", "In our tests on oxides, the gap in r²SCAN with a U missed measured ones by 0.5 eV on average, and was about as often too wide as too narrow.", "r²SCAN+U can choose the wrong magnetic order, or give one to a crystal that really has none."], "structure": {"cell": {"a": 4.778, "b": 7.194, "c": 7.952, "alpha": 87.02, "beta": 85.25, "gamma": 71.01}, "sites": [["Sr", "1a", 0, 0, 0], ["Mn", "1b", 0, 0, 0.5], ["Mn", "1e", 0.5, 0.5, 0], ["P", "2i", 0.0285, 0.3776, 0.241], ["P", "2i", 0.3933, 0.2249, 0.7042], ["O", "2i", 0.0975, 0.1877, 0.342], ["O", "2i", 0.1162, 0.6459, 0.9195], ["O", "2i", 0.1875, 0.1025, 0.7122], ["O", "2i", 0.2005, 0.4503, 0.6556], ["O", "2i", 0.3116, 0.428, 0.1991], ["O", "2i", 0.3731, 0.8161, 0.4424], ["O", "2i", 0.4882, 0.7757, 0.1228]], "relaxed_in": "r²SCAN+U (U = 1.7 eV on Mn)", "starting_structure": "a guess, made by putting other elements into another crystal's structure, and relaxing or resizing it with learned potentials"}, "ground_state": {"method": "r²SCAN+U", "program": "dft", "energy_above_hull_meV_per_atom": 0, "magnetic_order": "antiferromagnetic"}, "notes_on_the_results": {"notes": ["The slab of (0 1 -1) gave no values. A run needed more time or memory than it was given."]}, "run_times": {"this_calculation": ["The learned potential PET-OMat, first guess at the structure, which DFT may not use (42 atoms): 12 s on 4 vCPUs (AMD EPYC).", "The learned potential PET-OMat, screening and relaxations of candidate slabs, 4 runs: from 1.9 min (at most 96 atoms, 1 face) to 19 min (at most 200 atoms, 9 faces) on 16 vCPUs, summing to 29 min.", "r²SCAN+U relaxation in a fixed cell (168 atoms, 4 k-points, spin-polarised, cell with vacuum, 14 steps): 2.4 h on 32 vCPUs (Intel Xeon).", "r²SCAN+U relaxation in a fixed cell, 3 runs (spin-polarised): from 5.3 min (42 atoms, 40 k-points, 7 steps) to 2.0 h (84 atoms, 8 k-points, cell with vacuum, 39 steps) on 16 vCPUs, summing to 2.2 h.", "r²SCAN+U single point, 6 runs (spin-polarised): from 20 s (42 atoms, 30 k-points) to 1.8 h (126 atoms, 10 k-points, cell with vacuum) on 16 vCPUs, summing to 1.9 h.", "r²SCAN+U single point, 4 runs (spin-polarised): from 7.4 min (42 atoms, 432 k-points) to 46 min (126 atoms, 48 k-points, cell with vacuum) on 32 vCPUs, summing to 96 min.", "r²SCAN+U single point, with its SCF unconverged (126 atoms, 48 k-points, spin-polarised, cell with vacuum): 5.0 h on 32 vCPUs (Intel Xeon).", "r²SCAN+U single point, out of memory (126 atoms, 48 k-points, spin-polarised, cell with vacuum): 58 s on 32 vCPUs (Intel Xeon).", "r²SCAN+U single point, unfinished (126 atoms, 72 k-points, spin-polarised, cell with vacuum): 28 s on 32 vCPUs (AMD EPYC).", "r²SCAN+U single point with band energies (42 atoms, 20 k-points, bands at 1 k-point, spin-polarised): 19 s on 16 vCPUs (AMD EPYC).", "HSE06 single point with band energies (42 atoms, 20 k-points, bands at 4 k-points, spin-polarised): 13 min on 32 vCPUs (AMD EPYC).", "Together these used 369 vCPU-hours."]}}